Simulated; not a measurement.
{"formula": "AgS2O6F2", "space_group": "P-1", "property": "Bader charges", "method": {"name": "r²SCAN+rVV10, with Bader's analysis of the density", "program": "our DFT code", "known_error": "In our tests on over 100 crystals, our DFT code's and VASP's mean charges of an element differed by 0.01 e in the median, and by about 0.3 e at most, in perchlorates, where our DFT code's match a calculation with all the electrons."}, "notes": ["Sites are numbered by element in the order of the structure's list, and are given only where an element's atoms differ by 0.05 e or more.", "A Bader charge is not an oxidation state: in a salt it's usually smaller, and in an alloy it also counts how the atoms share the space.", "Our own script averages the atoms' charges, and gives any maximum of the density on a bond between two like atoms of a non-metal or metalloid to those atoms.", "The remaining notes are on the crystal's structure and ground state.", "Without a U, the gap in r²SCAN+rVV10 of a compound with moments on an open d shell can be several times too narrow.", "r²SCAN+rVV10 can choose the wrong magnetic order, or give one to a crystal that really has none."], "structure": {"cell": {"a": 4.903, "b": 5.091, "c": 7.015, "alpha": 92.54, "beta": 91.32, "gamma": 118}, "sites": [["Ag", "1a", 0, 0, 0], ["S", "2i", 0.3393, 0.679, 0.7581], ["O", "2i", 0.0537, 0.6808, 0.8115], ["O", "2i", 0.3502, 0.4093, 0.793], ["O", "2i", 0.3842, 0.0429, 0.1823], ["F", "2i", 0.3268, 0.6895, 0.5365]], "relaxed_in": "r²SCAN+rVV10", "starting_structure": "a calculated one from the Alexandria database"}, "values": {"mean_charges_e": {"Ag": 1.22, "S": 4.07, "O": -1.32, "F": -0.72}, "charges_of_unlike_sites_e": {"O1": -1.3, "O2": -1.35, "O3": -1.31}, "mean_basin_volumes_Å3": {"Ag": 15.2, "S": 3.7, "O": 15.7, "F": 14.9}}, "ground_state": {"method": "r²SCAN+rVV10", "program": "our DFT code", "energy_above_hull_meV_per_atom": 0, "magnetic_order": "antiferromagnetic"}, "notes_on_the_results": {"notes": ["The basins leave out 5% of the cell, where the density is under 0.001 electrons per bohr³.", "The remaining notes are on the crystal's structure and ground state.", "The crystal's relaxation began in space group P-3 with 11 atoms in the primitive cell, and didn't keep that symmetry."]}, "run_times": {"this_property": ["Our DFT code, r²SCAN+rVV10 single point with Bader charges (22 atoms, 144 k-points, spin-polarised): 67 s on 16 vCPUs (AMD EPYC)."]}}